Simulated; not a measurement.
{"material": "amorphous SiO₂/largely crystalline HfO₂ with an oxide layer of 75% Ga and 25% Ge", "family": "dipole layers between amorphous silica and largely crystalline hafnia", "design": {"dopant": "Ge", "codopant": "Ga", "share": 75}, "added_cations_1e14_per_cm2": {"Ga": 5.44, "Ge": 1.81}, "method": "Learned potentials made this structure. NEP89 quenched the two films, and PET-MAD relaxed them, and then, with every mass set to 25 u, melted the middle of the stack at 5000 K, held it at 3200 K for 4.5 ps, cooled it to 1400 K in 9 ps and then to 100 K, and relaxed it. r²SCAN at 500 eV (PAW, Γ point, dipole correction) then relaxed it for up to 12 steps, towards 0.12 eV/Å. Atoms tagged 0 stayed where the potentials put them, and those tagged 2 moved as one body. The undoped stacks' and crystalline oxides' values were calculated beforehand in the DFT code, with the same PAW files. A threshold shift is the vacuum step of a blank, which is the same stack with a layer of HfO₂, less this stack's.", "check_against_measurements": "This method missed its check: for six elements, differences between mean shifts were 0.32 V off, where 0.25 was allowed and predicting no change gives 0.44. That supports a large change's direction, and not its size. The other quantities are unchecked. No measured shift was compared for Ga. No measured shift was compared for Ge.", "limits": "There is no silicon channel, gate metal or fixed charge, and the layer was put at the interface by hand. The potentials have no explicit long-range electrostatics. PET-MAD's energies favour large dipoles more than r²SCAN's do, so it probably exaggerates differences between layers. The slab's free faces can set its gap. The melt's height is fixed by an assumed volume for each oxide, which the added thickness mostly repeats.", "note": "This is one small glass. Its step scatters from glass to glass by 0.6 to 1.2 V, depending on the layer, so only the mean of many is a prediction. A state's shares are as the DFT code divides it among the atoms, and another division would give other shares.", "zero_of_the_shifts": "The blank only adds HfO₂ to HfO₂, which should shift nothing, yet its vacuum step lies 0.26 ± 0.05 V from that of the stack with no layer, for an unknown cause. So the zero of these shifts is unsure by about that much, and those from the blank were mostly more negative than the measured ones.", "threshold_shift_of_all_cells_V": {"mean": 0.175, "standard_error": 0.072, "cells": 128, "mean_from_the_stack_with_no_layer": 0.44}, "r2SCAN": {"vacuum_step_hafnia_less_silica_eV": -2.956, "slab_gap_eV": 3.568, "highest_filled_state_shares": {"O": 0.95, "Si": 0.02, "Hf": 0.0, "Ga": 0.02, "Ge": 0.0}, "lowest_empty_state_shares": {"O": 0.39, "Si": 0.0, "Hf": 0.61, "Ga": 0.0, "Ge": 0.0}, "threshold_shift_V": 1.033, "largest_force_left_eV_per_angstrom": 0.075, "dopants": {"Ga": {"effective_coordination_number": 3.79, "oxygen_bond_angstrom": 1.838, "share_of_its_oxygens_on_Si": 0.5, "share_of_its_oxygens_on_Hf": 0.33}, "Ge": {"effective_coordination_number": 3.96, "oxygen_bond_angstrom": 1.753, "share_of_its_oxygens_on_Si": 0.14, "share_of_its_oxygens_on_Hf": 0.43}}, "Si_O_Si_bridges": 43, "oxygens_on_one_Si": 10, "O_O_bonds": 0}, "structure_from_the_learned_potentials": {"cell_angstrom": [10.5, 10.5, 29.0], "elements": "O O O O O Si O Si O O O O Si O Si O Si O Si O O O O Si O Si Si Si O Si O O O Si O Si Si O Si Si O O Si O O Si O Si O O O O O O O Si Si O O O O Si O O O O O O Si O O Si O O O O Hf O Hf Hf Hf Hf O O O O O O O Hf O O O O O O Hf O Hf Hf O O O O O O Hf O O O O Hf O Hf O O O Hf O Hf O O O O Hf O O O O O Hf Hf Hf O O Hf Hf O O Hf O Hf Hf Hf Ga O O O O O O Ga Ga O Ge O Ga O Ge Ga O O Ga O O", "tags": "111010001010100110011111111010010001111111010010001100111010000001000010112111222221212221211121221211112122112121212222221122122212111112112112111111111111111111111", "positions_angstrom": [[3.664, 1.997, 9.984], [3.0, 7.99, 10.161], [8.168, 4.785, 12.205], [7.817, 4.798, 8.119], [9.737, 2.84, 11.981], [1.522, 1.25, 6.368], [5.402, 3.393, 7.862], [4.64, 0.647, 6.499], [1.667, 9.993, 14.041], [2.52, 8.545, 5.548], [4.183, 4.671, 9.938], [1.077, 5.396, 6.849], [4.152, 0.572, 9.424], [9.558, 6.74, 8.08], [8.636, 4.002, 6.963], [9.316, 1.209, 9.436], [4.206, 8.715, 11.034], [3.071, 0.876, 6.254], [10.462, 2.067, 8.722], [5.441, 7.704, 11.031], [3.437, 9.182, 12.355], [7.093, 7.004, 12.757], [4.908, 10.086, 10.446], [9.61, 4.384, 11.593], [1.964, 0.903, 11.73], [10.465, 6.537, 13.255], [7.03, 7.587, 11.242], [1.106, 8.886, 6.265], [4.676, 3.344, 14.775], [4.436, 5.568, 5.867], [0.708, 10.421, 5.805], [0.948, 2.588, 9.973], [4.964, 9.688, 5.866], [10.241, 6.297, 6.661], [1.336, 2.779, 5.762], [9.182, 9.034, 12.404], [5.895, 3.6, 13.758], [7.559, 2.736, 17.379], [3.996, 4.431, 11.564], [2.698, 0.036, 12.92], [6.648, 4.969, 14.309], [9.56, 4.899, 10.041], [2.011, 4.146, 6.395], [3.834, 0.533, 18.187], [1.316, 8.785, 7.892], [4.153, 4.334, 8.347], [2.686, 3.476, 11.767], [5.995, 3.208, 6.338], [0.04, 7.7, 5.883], [4.352, 5.691, 7.488], [10.027, 10.304, 11.991], [0.283, 5.194, 12.397], [7.597, 3.036, 6.232], [9.241, 5.176, 5.993], [2.75, 10.337, 9.153], [2.286, 2.228, 10.849], [7.773, 5.726, 13.448], [9.753, 3.099, 7.704], [7.855, 8.98, 11.436], [5.626, 4.54, 5.473], [3.855, 8.33, 7.787], [4.02, 8.399, 6.157], [4.667, 7.1, 5.421], [5.421, 1.825, 5.734], [1.115, 1.322, 7.913], [7.652, 6.741, 9.992], [2.792, 3.655, 7.748], [5.012, 0.698, 8.084], [2.661, 8.774, 8.809], [3.067, 4.83, 5.353], [5.343, 3.762, 12.227], [8.626, 5.834, 9.049], [2.116, 0.408, 20.0], [2.152, 3.11, 19.575], [2.171, 2.047, 23.646], [1.965, 8.357, 19.5], [3.74, 9.601, 19.555], [9.419, 8.393, 19.408], [7.421, 8.444, 23.219], [2.169, 5.858, 22.123], [0.42, 8.446, 23.221], [0.421, 3.194, 23.221], [7.421, 6.971, 21.831], [9.242, 0.42, 19.964], [0.42, 9.696, 21.636], [1.701, 8.066, 16.7], [0.421, 1.723, 21.831], [5.672, 7.299, 23.645], [0.421, 4.446, 21.638], [5.644, 6.64, 18.079], [9.168, 9.738, 23.592], [5.604, 1.274, 16.242], [2.173, 5.582, 19.95], [1.3, 6.996, 14.045], [9.169, 2.047, 23.645], [9.1, 5.602, 19.96], [3.921, 8.444, 23.222], [7.419, 1.722, 21.831], [5.648, 1.513, 18.242], [5.67, 5.858, 22.123], [7.412, 0.387, 18.194], [9.09, 3.062, 19.584], [5.658, 5.543, 19.957], [8.606, 0.621, 15.937], [2.17, 7.298, 23.647], [3.772, 7.608, 14.5], [5.669, 0.609, 22.12], [9.17, 7.297, 23.646], [5.645, 0.024, 19.949], [5.798, 7.178, 16.223], [3.918, 4.444, 21.64], [0.457, 9.675, 19.54], [7.42, 9.695, 21.635], [2.252, 6.881, 18.103], [3.918, 9.694, 21.638], [3.641, 5.744, 12.42], [2.168, 9.739, 23.595], [2.17, 0.609, 22.121], [0.421, 6.972, 21.832], [9.17, 0.61, 22.12], [5.67, 2.048, 23.646], [5.67, 4.49, 23.597], [2.596, 1.944, 16.083], [7.454, 5.5, 17.902], [7.42, 3.194, 23.221], [3.92, 1.722, 21.832], [3.864, 5.575, 17.976], [3.92, 6.971, 21.835], [7.418, 4.445, 21.638], [2.167, 4.489, 23.598], [7.439, 4.227, 19.489], [9.17, 5.858, 22.122], [7.599, 9.563, 19.601], [3.871, 9.663, 15.829], [0.328, 5.95, 18.078], [2.074, 1.736, 18.061], [3.904, 4.238, 19.508], [9.17, 4.488, 23.594], [0.451, 0.394, 17.935], [9.198, 1.641, 18.099], [5.671, 9.74, 23.594], [0.387, 4.337, 19.424], [8.95, 6.902, 18.121], [3.92, 3.194, 23.222], [9.668, 1.289, 11.19], [4.229, 8.041, 18.473], [7.008, 2.43, 13.958], [2.585, 5.141, 15.622], [9.157, 6.17, 14.211], [3.857, 0.972, 13.526], [9.002, 9.091, 14.004], [2.931, 5.983, 14.047], [3.461, 3.659, 16.059], [10.015, 7.656, 12.167], [8.197, 9.426, 15.476], [4.048, 3.06, 17.794], [2.176, 8.589, 15.042], [5.78, 2.993, 19.636], [5.081, 8.473, 15.34], [7.254, 1.874, 15.639], [0.343, 2.954, 17.824], [6.497, 9.439, 14.929], [4.032, 0.963, 15.304], [8.714, 8.25, 16.662], [7.028, 7.856, 18.883]]}, "structure_after_r2SCAN": {"cell_angstrom": [10.5, 10.5, 29.0], "elements": "O O O O O Si O Si O O O O Si O Si O Si O Si O O O O Si O Si Si Si O Si O O O Si O Si Si O Si Si O O Si O O Si O Si O O O O O O O Si Si O O O O Si O O O O O O Si O O Si O O O O Hf O Hf Hf Hf Hf O O O O O O O Hf O O O O O O Hf O Hf Hf O O O O O O Hf O O O O Hf O Hf O O O Hf O Hf O O O O Hf O O O O O Hf Hf Hf O O Hf Hf O O Hf O Hf Hf Hf Ga O O O O O O Ga Ga O Ge O Ga O Ge Ga O O Ga O O", "tags": "111010001010100110011111111010010001111111010010001100111010000001000010112111222221212221211121221211112122112121212222221122122212111112112112111111111111111111111", "positions_angstrom": [[3.657, 1.985, 10.017], [2.954, 8.039, 10.2], [8.109, 4.726, 12.22], [7.817, 4.798, 8.119], [9.787, 2.872, 11.98], [1.522, 1.25, 6.368], [5.402, 3.393, 7.862], [4.64, 0.647, 6.499], [1.551, 9.956, 14.03], [2.52, 8.545, 5.548], [4.14, 4.666, 9.948], [1.077, 5.396, 6.849], [4.152, 0.575, 9.421], [9.558, 6.74, 8.08], [8.636, 4.002, 6.963], [9.35, 1.184, 9.467], [4.176, 8.739, 11.066], [3.071, 0.876, 6.254], [10.462, 2.067, 8.722], [5.384, 7.692, 11.019], [3.456, 9.246, 12.412], [7.028, 6.963, 12.722], [4.887, 10.092, 10.46], [9.569, 4.4, 11.595], [1.885, 0.88, 11.707], [10.324, 6.582, 13.26], [6.977, 7.592, 11.226], [1.106, 8.886, 6.265], [4.444, 3.67, 14.905], [4.436, 5.568, 5.867], [0.708, 10.421, 5.805], [0.945, 2.608, 9.956], [4.964, 9.688, 5.866], [10.241, 6.297, 6.661], [1.336, 2.779, 5.762], [8.988, 9.109, 12.526], [5.674, 3.7, 13.872], [6.996, 2.726, 17.562], [3.884, 4.465, 11.568], [2.592, 0.039, 12.934], [6.575, 4.998, 14.348], [9.532, 4.896, 10.046], [2.011, 4.146, 6.395], [3.282, 0.518, 18.275], [1.316, 8.785, 7.892], [4.153, 4.334, 8.347], [2.615, 3.459, 11.773], [5.995, 3.208, 6.338], [0.04, 7.7, 5.883], [4.352, 5.691, 7.488], [9.812, 10.423, 12.237], [0.199, 5.283, 12.376], [7.597, 3.036, 6.232], [9.241, 5.176, 5.993], [2.754, 10.343, 9.131], [2.258, 2.214, 10.837], [7.689, 5.692, 13.433], [9.753, 3.099, 7.704], [7.72, 9.021, 11.494], [5.626, 4.54, 5.473], [3.855, 8.33, 7.787], [4.02, 8.399, 6.157], [4.667, 7.1, 5.421], [5.421, 1.825, 5.734], [1.115, 1.322, 7.913], [7.66, 6.767, 9.994], [2.792, 3.655, 7.748], [5.012, 0.698, 8.084], [2.661, 8.774, 8.809], [3.067, 4.83, 5.353], [5.203, 3.835, 12.318], [8.626, 5.834, 9.049], [1.568, 0.424, 20.128], [1.618, 3.116, 19.65], [1.614, 2.032, 23.762], [1.398, 8.403, 19.518], [3.189, 9.615, 19.662], [8.882, 8.419, 19.51], [6.864, 8.43, 23.335], [1.612, 5.843, 22.24], [-0.137, 8.431, 23.338], [-0.136, 3.179, 23.337], [6.864, 6.956, 21.947], [8.682, 0.435, 20.077], [-0.137, 9.681, 21.753], [1.383, 7.985, 16.674], [-0.136, 1.708, 21.948], [5.114, 7.284, 23.761], [-0.136, 4.431, 21.755], [5.114, 6.637, 18.205], [8.611, 9.724, 23.709], [5.076, 1.318, 16.36], [1.637, 5.583, 20.073], [1.161, 7.014, 14.038], [8.612, 2.032, 23.761], [8.56, 5.604, 20.083], [3.364, 8.429, 23.339], [6.862, 1.707, 21.947], [5.105, 1.516, 18.363], [5.113, 5.843, 22.239], [6.857, 0.358, 18.299], [8.57, 3.069, 19.706], [5.106, 5.539, 20.072], [8.154, 0.648, 16.11], [1.613, 7.283, 23.764], [3.58, 7.513, 14.526], [5.112, 0.594, 22.237], [8.613, 7.282, 23.763], [5.09, 0.037, 20.069], [5.475, 7.214, 16.4], [3.361, 4.429, 21.756], [-0.093, 9.71, 19.661], [6.863, 9.68, 21.752], [1.733, 6.896, 18.179], [3.361, 9.679, 21.754], [3.448, 5.772, 12.401], [1.611, 9.724, 23.712], [1.612, 0.594, 22.238], [-0.136, 6.957, 21.948], [8.613, 0.595, 22.236], [5.113, 2.034, 23.762], [5.112, 4.475, 23.714], [2.161, 1.906, 16.146], [6.929, 5.483, 18.035], [6.863, 3.179, 23.338], [3.363, 1.707, 21.949], [3.324, 5.577, 18.05], [3.363, 6.956, 21.951], [6.861, 4.43, 21.754], [1.61, 4.474, 23.714], [6.903, 4.206, 19.598], [8.614, 5.844, 22.239], [7.052, 9.556, 19.714], [3.548, 9.544, 15.942], [-0.198, 5.98, 18.201], [1.544, 1.767, 18.112], [3.359, 4.25, 19.601], [8.613, 4.473, 23.711], [-0.075, 0.408, 18.045], [8.666, 1.638, 18.214], [5.114, 9.725, 23.711], [-0.151, 4.351, 19.523], [8.406, 6.91, 18.239], [3.363, 3.179, 23.339], [9.698, 1.307, 11.213], [3.724, 8.022, 18.667], [6.655, 2.428, 14.116], [2.151, 5.033, 15.541], [9.05, 6.157, 14.219], [3.622, 1.044, 13.669], [8.738, 9.1, 14.136], [2.732, 5.882, 14.041], [3.074, 3.608, 16.063], [9.863, 7.764, 12.26], [7.856, 9.448, 15.56], [3.517, 3.066, 17.89], [1.947, 8.491, 15.016], [5.228, 2.99, 19.762], [4.807, 8.427, 15.384], [6.746, 1.856, 15.786], [-0.2, 2.97, 17.92], [6.174, 9.452, 14.984], [3.538, 0.821, 15.436], [8.29, 8.27, 16.783], [6.517, 7.832, 19.021]]}, "run_times": ["melt and quench of 2 cells with the learned potential PET-MAD, 64 runs (165 atoms): 2,608 to 5,691 s each on 4 vCPUs (AMD EPYC, Intel Xeon).", "r²SCAN relaxation, 128 runs (165 atoms): 103 to 816 s each on 16 vCPUs (AMD EPYC, Intel Xeon).", "HSE06 single point, 4 runs (165 atoms): 396 to 759 s each on 16 vCPUs (AMD EPYC)."]}